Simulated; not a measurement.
{"formula": "RbLi2As", "space_group": "Pmmn", "property": "orbital make-up of the electronic states", "method": {"name": "r²SCAN+rVV10, with Löwdin's projections of the states", "program": "our DFT code", "known_error": "In our tests on 61 crystals, our DFT code and VASP agreed within 0.05 eV on a centre and 1 point on a share nine times in ten, but another choice of orbitals often changes a share by 10 to 60% of itself, and typically moves a centre by 0.1 eV, or by 0.3 for an early metal's d and 0.7 for a metal's p."}, "notes": ["Our DFT code projects the states on free atoms' orbitals, made orthogonal by Löwdin's method, and our own script averages over energy, so counts and shares are approximate.", "A shell's centre is the mean energy of the middle 80% of its filled states, over all its element's atoms, and its marks are the means around their 10% and 90% points. Its count includes its share of the bonds, so a formally empty shell has one too.", "Energies are from the valence-band top, and states are counted down to −17 eV. A shell may have gaps between its marks, so its centre is a mean and needn't be a level. Weight in a distant band can pull a mark far out, and the centre too.", "The shares of the highest filled and the lowest empty state are means over any states that are degenerate with them. Those within 0.3 eV can differ, since a flatter band nearby can outweigh that state.", "These states are calculated without spin–orbit coupling, which would split Rb 4p."], "caution": "Some of these results are doubtful; see the notes after them.", "values": {"filled_shells": {"Rb 4p": {"electrons_per_atom": 6.0, "centre_eV": -12.14, "lower_mark_eV": -12.3, "upper_mark_eV": -12.0}, "As 4s": {"electrons_per_atom": 1.7, "centre_eV": -9.27, "lower_mark_eV": -9.4, "upper_mark_eV": -9.0}, "As 4p": {"electrons_per_atom": 4.9, "centre_eV": -1.19, "lower_mark_eV": -2.1, "upper_mark_eV": -0.5}}, "shares_within_0.3_eV_of_the_valence_band_top_percent": {"As 4p": 95, "the rest": 5}, "shares_within_0.3_eV_of_the_conduction_band_bottom_percent": {"As 4s": 20, "As 4p": 9, "the rest": 71}, "shares_of_the_highest_filled_state_percent": {"As 4p": 97, "the rest": 3}, "shares_of_the_lowest_empty_state_percent": {"As 4s": 23, "As 4p": 3, "the rest": 73}}, "structure": {"origin_choice": 2, "cell": {"a": 4.452, "b": 6.875, "c": 6.432}, "sites": [["Rb", "2a", 0.25, 0.25, 0.0981], ["Li", "4e", 0.25, 0.0601, 0.5875], ["As", "2b", 0.25, 0.75, 0.3567]], "relaxed_in": "r²SCAN+rVV10", "starting_structure": "a calculated one, made by putting other elements into a structure from the Materials Project or the Crystallography Open Database and relaxing it with the learned potential PET-OMat"}, "ground_state": {"method": "r²SCAN+rVV10", "program": "our DFT code", "energy_above_hull_meV_per_atom": 0, "magnetic_order": "none"}, "notes_on_the_results": {"notes": ["The highest energy at which Rb 4p holds most of the states is −12.00 eV, and the next band begins 2.40 eV above that.", "The rest of the states lies in shells that aren't named, such as most elements' outer s, or in no orbital, as between the atoms. At the conduction-band bottom it is so large that the named shells are a poor description. Most metals' empty p shells aren't projected on, so their neighbours' counts and shares take in part of that weight.", "The remaining notes are on the crystal's structure and ground state.", "At its size, the gap in r²SCAN+rVV10 is typically 20 to 40% too narrow, by our tests, and can be under half the real one."]}, "run_times": {"this_property": ["Our DFT code, r²SCAN+rVV10 single point with density of states (8 atoms, 96 k-points, 936-point k-mesh for the density of states): 14 s on 16 vCPUs (Intel Xeon)."]}}